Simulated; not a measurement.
{"formula": "Na4Pm3SmS8", "space_group": "R-3m", "property": "effective masses", "method": {"name": "r²SCAN without spin–orbit coupling or phonons, as the bare bands' conductivity masses, averaged over each edge's carriers at 300 K", "program": "Our DFT code and BoltzTraP2 26.3.1", "known_error": "We have no test with 4f electrons in the core, and in our tests against HSE06 with spin–orbit coupling, r²SCAN's mean masses were 8% off for the electrons of 12 semiconductors and 13% off for the holes of nine, which were mostly too light."}, "notes": ["A carrier's mass is the harmonic mean over directions.", "The distance to the next band is the least at one k-point, among the states within 0.1 eV of the edge.", "Real 4f levels, which are left out, can lie within the gap, and then take the place of a band edge.", "Spin–orbit coupling splits a degenerate valence top, and can make the holes' density-of-states mass lighter.", "The calculated cell is nearly 4 copies of a smaller one. That folds the bands, so the next band can be the same one, brought from another wavevector.", "The remaining notes are on the crystal's structure and ground state.", "Pm and Sm are calculated as trivalent, with their 4f electrons held in the core, so those moments and levels are left out. Their PAW files are pslibrary's, regenerated with an added f projector that was set by agreement with VASP.", "Sm's empty 4f level may really lie below the conduction band, and narrow the gap.", "The gap in r²SCAN is usually too narrow, unless a real 4f level lies inside it."], "structure": {"cell": {"a": 8.169, "c": 19.919}, "sites": [["Na", "3a", 0, 0, 0], ["Na", "9e", 0.5, 0, 0], ["Pm", "9d", 0.5, 0, 0.5], ["Sm", "3b", 0, 0, 0.5], ["S", "6c", 0, 0, 0.2447], ["S", "18h", 0.1659, 0.8341, 0.5778]], "relaxed_in": "r²SCAN", "starting_structure": "a calculated one from the Alexandria database"}, "values": {"electron_mass_mₑ": 0.58, "electron_masses_by_direction_mₑ": {"in the ab plane": 0.52, "along c": 0.72}, "electron_density_of_states_mass_mₑ": 1.2, "effective_density_of_conduction_states_at_300_K_per_cm3": 3.2e+19, "distance_to_the_next_conduction_band_eV": 0.01, "hole_mass_mₑ": 1.4, "hole_masses_by_direction_mₑ": {"in the ab plane": 1.8, "along c": 1.0}, "hole_density_of_states_mass_mₑ": 4.6, "effective_density_of_valence_states_at_300_K_per_cm3": 2.5e+20, "distance_to_the_next_valence_band_eV": 0.0}, "ground_state": {"method": "r²SCAN", "program": "our DFT code", "energy_above_hull_meV_per_atom": 0, "magnetic_order_without_4f_moments": "none"}, "notes_on_the_results": {"notes": ["Two bands meet at the valence top, to within 5 meV."]}, "run_times": {"this_property": ["Our DFT code, r²SCAN single point with band energies (16 atoms, 3×3×3 k-mesh, bands at 19 k-points): 19 s on 4 vCPUs (Intel Xeon).", "Our DFT code, r²SCAN single point with band energies, 5 runs (16 atoms, 3×3×3 k-mesh): from 12 s (bands at 125 k-points) to 39 s (bands at 255 k-points) on 16 vCPUs (Intel Xeon), summing to 1.9 min.", "BoltzTraP2, band interpolation and Boltzmann transport (16 atoms, 9 bands, 630 irreducible k-points): 9 s on 4 vCPUs (AMD EPYC).", "Together these used 33 vCPU-minutes."]}}